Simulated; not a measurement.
{"formula": "CeClF3", "space_group": "C2/m", "property": "spin–orbit splittings at the band edges", "method": {"name": "r²SCAN with spin–orbit coupling", "program": "dft", "known_error": "In our tests on 11 semiconductors with no atom heavier than tellurium, r²SCAN's split-off energies were typically 5% under the measured ones (in Carrier and Wei, arXiv:cond-mat/0403409), while its gaps are usually too narrow, and its spin splittings have had only one test against measurement (Sakano et al., arXiv:1205.3005)."}, "notes": ["The bands, and so the gap, were made self-consistent with spin–orbit coupling, with no atom moved.", "The crystal has an inversion, which with time reversal keeps every level twofold, so no band's spins are split.", "Coordinates of k are in the reciprocal axes of the conventional cell.", "The remaining notes are on the crystal's structure and ground state.", "The gap of a halide in r²SCAN is typically 25 to 35% too narrow, by our tests."], "structure": {"cell": {"a": 10.115, "b": 6.95, "c": 6.633, "beta": 130.7}, "sites": [["Ce", "4i", 0.2291, 0, 0.1005], ["Cl", "4i", 0.4331, 0, 0.6657], ["F", "4i", 0.0549, 0, 0.226], ["F", "8j", 0.2229, 0.1915, 0.8014]], "relaxed_in": "r²SCAN", "starting_structure": "a calculated one from the Alexandria database"}, "values": {"r²SCAN_gap_without_the_coupling_eV": 1.27, "r²SCAN_gap_with_the_coupling_eV": 1.19, "valence_top_at": "Γ", "conduction_bottom_at": "near k = (0.11, 0, −0.25)", "valence_spin_splitting_meV": 0, "valence_spin_splitting_coefficient_α_eV_Å": 0, "conduction_spin_splitting_meV": 0, "conduction_spin_splitting_coefficient_α_eV_Å": 0}, "ground_state": {"method": "r²SCAN", "program": "dft", "energy_above_hull_meV_per_atom": 56, "magnetic_order": "none"}, "notes_on_the_results": {"notes": ["Without the coupling, neither edge is a threefold level that lies clear of the other bands, so no split-off energy is given."]}, "run_times": {"this_property": ["r²SCAN+SOC single point with band energies (10 atoms, 60 k-points, with a search for the band edges over many further k-points): 21 s on 16 vCPUs (Intel Xeon)."]}}